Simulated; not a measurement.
{"formula": "Rb4CuAuAs2", "space_group": "C2/m", "property": "refractive index and optical absorption", "method": {"name": "r²SCAN+rVV10 by independent particles, moved to HSE06's gap, without excitons, local fields, phonons or spin–orbit coupling", "program": "dft", "known_error": "In our tests on 54 crystals with direct gaps over 1.2 eV, it missed the refractive index measured below the gap by 3% on average, while Abbe numbers were about a quarter too high, and absorption near the edge was often only half the measured."}, "notes": ["If p, d or f levels of Au form a band edge, spin–orbit coupling mixes them, which can brighten a weak or forbidden transition, though not one that parity forbids, and can shrink the spread between polarisations.", "The onsets share the error of HSE06's gap. In our tests on 80 compounds of Cu or Ag, HSE06 missed the measured gap by 0.35 eV on average, and was usually too narrow.", "The remaining notes are on the crystal's structure and ground state.", "The gap in r²SCAN+rVV10 is typically 20 to 30% too narrow, by our tests."], "caution": "Some of these results are doubtful; see the notes after them.", "structure": {"cell": {"a": 7.738, "b": 10.397, "c": 6.127, "beta": 91.32}, "sites": [["Rb", "8j", 0.1484, 0.3304, 0.2534], ["Cu", "2a", 0, 0, 0], ["Au", "2c", 0, 0, 0.5], ["As", "4i", 0.2408, 0, 0.2342]], "relaxed_in": "r²SCAN+rVV10", "starting_structure": "a calculated one from the Open Quantum Materials Database"}, "values": {"refractive_index_at_long_wavelengths": 2.53, "electronic_permittivity": 6.39, "refractive_index_at_589_nm": 3.05, "refractive_index_at_589_nm_by_polarisation": {"along b": 2.54, "at 34° from a": 3.06, "at 33° from c": 3.48}, "birefringence_at_long_wavelengths": 0.522, "birefringence_at_589_nm": 0.944, "abbe_number": null, "onset_of_direct_absorption_at_1_per_μm_eV": 2.24, "onset_above_band_gap_eV": 0.5, "onset_of_direct_absorption_at_10_per_μm_eV": 2.46, "direct_absorption_at_589_nm_per_μm": 0.49, "efficiency_of_an_ideal_solar_cell_0.5_μm_thick_by_direct_absorption_percent": 18.3}, "ground_state": {"method": "r²SCAN+rVV10", "program": "dft", "energy_above_hull_meV_per_atom": 0, "magnetic_order": "none"}, "notes_on_the_results": {"notes": ["Every transition is moved up by 0.46 eV, which makes the least direct gap 1.73 eV, as in HSE06. That is also its band gap.", "The transition across r²SCAN+rVV10's least direct gap, at Γ, is weak: its Kane energy 2|p|²/m is 0.30 eV, as a mean over polarisations. The first transition at that point whose mean Kane energy is 1 eV or more lies 0.53 eV higher.", "Direct absorption that is under 1 per μm, but can still matter in a thick piece, begins at the least direct gap of 1.73 eV.", "Some polarisation reaches 1 per μm at 1.77 eV, and at 2.25 eV all of them do, a spread of 0.48 eV. The first polarisation lies along b and the last at 28° from a, 90° apart. In between, the strongest absorption falls back to 1.4 per μm, at 2.18 eV.", "Up to 9 eV, the mean ε₂, smoothed by 0.1 eV, has peaks of 9.6 at 3.7 eV and 5.5 at 5.9 eV.", "Light of 589 nm lies above the direct gap, so the index there is the real part of a complex one, which we haven't tested and which can change fast with the wavelength. The mean index rises by 0.7666 from 656 to 486 nm, for an Abbe number of 2.7, which doesn't count, since the crystal absorbs at or near those wavelengths.", "Sunlight (AM1.5G) offers 21.5 mA/cm² above the band gap of 1.73 eV, of which a film 500 nm thick on a mirror, with no reflection at its front, absorbs 14.0. With only the radiative loss of a perfect absorber with that gap, a film's efficiency would be 18.3%."]}, "run_times": {"this_property": ["HSE06 single point with band energies (8 atoms, 75 k-points, bands at 5 k-points): 17 s on 16 vCPUs (AMD EPYC).", "r²SCAN+rVV10 single point with independent-particle optics (8 atoms, 72 k-points, 36-point k-mesh for the optics, 96 bands, k·p interpolation between the k-points): 80 s on 4 vCPUs (Intel Xeon).", "r²SCAN+rVV10 single point with independent-particle optics (8 atoms, 72 k-points, 1 k-point for the optics, 14 empty bands): 28 s on 4 vCPUs (Intel Xeon).", "Together these used 12 vCPU-minutes."]}}